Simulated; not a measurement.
{"property": "hyperfine couplings of a paramagnetic defect, as ESR and ENDOR would see them", "host": "3C-SiC", "formula": "SiC", "defect": "Mn on a site of Si", "symbol": "Mn_Si", "charge": 0, "spin_S": "3/2", "method": "Every coupling is calculated by DFT, and not measured, in the plane-wave PAW program VASP 6.6.1 (a patched build), with the tensors as in Szász, Hornos, Marsman and Gali (Phys. Rev. B 88, 075202). Each is under its method's name: the screened hybrid HSE06; DD-PBE0, an unscreened hybrid with a share of 1/ε∞ = 0.153 of exact exchange (with ε∞ from r²SCAN in our DFT code); the meta-GGA r²SCAN; or the GGA PBEsol. With less exact exchange a trapped carrier tends to spread further. The cell has 216 sites, on r²SCAN's lattice from our DFT code, with the Γ point alone, a cutoff of 400 eV and the PAW files C, Mn_pv and Si_GW. The starting structure and the spin came from an earlier search over sites, shapes and spins, in r²SCAN and HSE06 in our DFT code. That state was first relaxed more tightly in HSE06 in that program. HSE06 relaxed it at that spin, aiming at forces under 0.05 eV/Å. Each method was then made self-consistent at that one structure and spin, from HSE06's orbitals. The contact term includes VASP's perturbative term for the core's polarisation at C and Mn, which VASP finds with a GGA's potential in every method. It leaves out the frozen core's polarisation at Si. No zero-field splitting is given, since this method can't give one for spins on heavier atoms or on separate anions. The calculation is scalar-relativistic, with no spin–orbit coupling, and so has no g shift and no orbital term. It has no vibrations either. Nuclear spins, moments and abundances are from EasySpin's table, after Stone (IAEA INDC(NDS)-0658 and 0650).", "lab_check": "For transition-metal guests' own nuclei, the method missed its check against 28 measured couplings: HSE06's median error in a coupling's size was 39%, with 8 within 30%. DD-PBE0's was 39%, r²SCAN's 51% and PBEsol's 48%. Even the 16 d³ and d⁵ ions of V to Fe, which have little orbital moment, were all too small in size in HSE06, by 30 to 57%. The 5 d⁷ and d⁸ ions of Co, Ni and Cu, whose orbital term is left out, were all too large, by 15 to 216%. For nuclei other than transition-metal guests' own, the method passed its check against 73 measured couplings of 45 centres: HSE06's median error in a coupling's size was 7%, with 65 within 30%. DD-PBE0's was 7%, r²SCAN's 10% and PBEsol's 19%. HSE06's median error in 16 measured quadrupole couplings' sizes was 8%, and 58 of 71 centres had the point group of their source's model. Signs weren't checked, and many of the measured values were read from abstracts or from others' tables. Another 8 measured centres have no finished calculation.", "known_error": "In tests in HSE06 on a few centres, the largest coupling of the atom with the most spin changed by up to 7% in a cell twice as large (5 centres, in SiC, AlN, Si₃N₄ and HfO₂), by up to 3% with a higher cutoff and finer grids (9 centres), and by under 1% when relaxed further (10). In the first two of those tests, weaker couplings changed by up to 11% and 6%. All of those were at the Γ point. For five more centres in smaller cells of InGaZnO₄, In₂O₃ and ZnO, three of them at a mean-value point, the higher cutoff and finer grids changed none by over 4%. In narrower gaps the spin reaches further, and the errors are larger: for Se⁺ in Si, in PBEsol, 512 sites on a mesh changed the nearest Si's coupling by about 20%, and a weaker one by over a factor of two. Each PAW file was tested on a few small radicals or free ions, against all-electron X2C in PySCF in the same functional, with the coupling's operator by our own code. Each isotope below has VASP's error in a for the worst test with s-like spin, and for the worst with pure p or d spin, whose a comes from polarisation alone, where there was such a test. Those errors are percentages of the all-electron HSE06 value, and a positive one lies on the side away from zero. With p or d spin, much of r²SCAN's and PBEsol's difference from HSE06 in a is this error in the core's treatment, so b and the atoms' spins compare the functionals more fairly. The field gradients weren't tested in that way. Quadrupole couplings of B, Zn, Ga, Ge and In may be somewhat off. Searching 47 defects again, with three times the random moves, found a state that was over 0.1 eV lower at 5 of their 154 stable charges (3%), all in oxides.", "definitions": "Couplings are for H = S·A·I, with the state's whole spin S, and include the sign of the isotope's magnetic moment. The isotropic part a is the contact term. The axial part b is half of the dipolar principal value of largest size, so an axial tensor has a + 2b along its axis and a − b across it. At g = 2, 28.0 MHz splits a line by 1 mT. Vzz is the electric field gradient's principal value of largest size, and η is |Vxx − Vyy|/|Vzz|. In the methods other than HSE06, b and Vzz are from the principal values whose axes lie nearest to HSE06's. An atom's spin is the net spin, in electrons, of all the space that is nearer to it than to any other atom, so a vacancy's is shared among its neighbours. The parts by angular momentum are those within its PAW sphere, which misses much of a diffuse orbital and can take in some of a neighbour's. Places are in Å from the defect's middle. They and the axes are in the Cartesian frame of the primitive cell below. A small v is a vacancy.", "notes": ["Spin lies in the d shell of Mn. Except in high-spin d⁵ and octahedral d³, the missing orbital term can change its couplings by up to a factor of three, or even their sign.", "No mesh was run in this host to show the one k-point's error. In most centres in 4H-SiC a mesh moves some shell's coupling by over a tenth in PBEsol, so some here are probably as rough."], "structure_in_HSE06": {"in_words": "One Mn lies on a 4-fold site of Si, with 4 C at 1.97 Å.", "atoms_as_element_x_y_z_spin": ["Mn 0.00 0.00 0.00 3.33", "C 1.12 -1.17 -1.12 -0.11", "C 1.12 1.18 1.11 -0.11", "C -1.11 1.18 -1.12 -0.11", "C -1.12 -1.18 1.12 -0.11"]}, "spin_on_all_atoms_by_element": {"HSE06": {"C": -0.5, "Mn": 3.33, "Si": 0.17}, "DD-PBE0": {"C": -0.29, "Mn": 3.09, "Si": 0.2}, "r²SCAN": {"C": -0.25, "Mn": 3.0, "Si": 0.25}, "PBEsol": {"C": 0.02, "Mn": 2.58, "Si": 0.41}}, "isotopes": {"⁵⁵Mn": {"I": "5/2", "γ/2π_MHz/T": 10.529, "Q_barn": 0.33, "natural_abundance_percent": 100.0, "tests_on_radicals": {"with pure d spin": {"all_electron_a_in_HSE06_MHz": -291, "VASP's_error_percent": {"HSE06": -9, "r²SCAN": 13, "PBEsol": 0}}}}, "¹³C": {"I": "1/2", "γ/2π_MHz/T": 10.708, "natural_abundance_percent": 1.07, "tests_on_radicals": {"with s-like spin": {"all_electron_a_in_HSE06_MHz": 288, "VASP's_error_percent": {"HSE06": 1, "r²SCAN": 9, "PBEsol": 5}}, "with pure p spin": {"all_electron_a_in_HSE06_MHz": 83.2, "VASP's_error_percent": {"HSE06": 5, "r²SCAN": 40, "PBEsol": 19}}, "VASP's_error_in_b_in_HSE06_percent": 3}}, "²⁹Si": {"I": "1/2", "γ/2π_MHz/T": -8.465, "natural_abundance_percent": 4.6832, "tests_on_radicals": {"with s-like spin": {"all_electron_a_in_HSE06_MHz": -416, "VASP's_error_percent": {"HSE06": 1, "r²SCAN": -5, "PBEsol": 2}}, "with pure p spin": {"all_electron_a_in_HSE06_MHz": -145, "VASP's_error_percent": {"HSE06": 3, "r²SCAN": -15, "PBEsol": 8}}, "VASP's_error_in_b_in_HSE06_percent": -1}}}, "about_the_shells": "No symmetry was imposed on the runs. The approximate point group has those of the crystal's operations that keep the nearby atoms within 0.07 Å (0.2 Å in a flexible network, if its bonds match), and the main spins and their couplings within 15%, in HSE06 or on a mesh if one was run. Spins and tensors are averaged over it, since the supercell and its k-point often have less symmetry than the defect. Where they split like nuclei by more than that, the group found is too low. A shell is the nuclei of one element that lie about as far from the defect's middle and whose principal values match within about 5% of the largest, by symmetry or by chance. Its values are their mean, and its place, neighbours and axis are those of one of them. Only the defect's own atoms, those with the most spin and the most strongly coupled are given, and none that lies nearly as close to the defect's image in the next cell. The values are for one frozen structure, whose spin can be gathered on fewer atoms than ESR finds. A real centre that hops or tunnels between like distortions shows their average, and one on another of the host's sites may differ.", "approximate_point_group": "D2d", "shells": [{"nucleus": "⁵⁵Mn", "count": 1, "role": "the defect's own and the one with the most spin in HSE06", "place_Å": "0.00 0.00 0.00", "neighbours": "4 C at 1.97 Å", "spin_on_each_atom": {"HSE06": 3.329, "DD-PBE0": 3.088, "r²SCAN": 3.0, "PBEsol": 2.575}, "spin_in_its_sphere_in_HSE06": {"s": 0.027, "p": 0.019, "d": 3.183}, "isotropic_a_MHz": {"DD-PBE0": -66.5, "r²SCAN": -30.8}, "core's_part_of_a_in_HSE06_MHz": -271, "axial_b_MHz": {"HSE06": -2.03, "DD-PBE0": -4.5, "r²SCAN": -4.1, "PBEsol": -2.62}, "principal_values_in_HSE06_MHz": [-71.0, -64.9, -64.9], "axis_of_b_in_HSE06": "0.00 1.00 0.00", "quadrupole_coupling_eQVzz/h_MHz": {"HSE06": -36.2, "DD-PBE0": -31.7, "r²SCAN": -29.5, "PBEsol": -28.8}, "η_in_HSE06": 0.0}, {"nucleus": "¹³C", "count": 4, "place_Å": "1.12 1.18 1.11", "from_the_nearest_atom_with_the_most_spin_Å": 1.97, "neighbours": "3 Si at 1.86 to 1.90 Å and 1 Mn at 1.97 Å", "spin_on_each_atom": {"HSE06": -0.105, "DD-PBE0": -0.063, "r²SCAN": -0.052, "PBEsol": -0.01}, "spin_in_its_sphere_in_HSE06": {"s": -0.01, "p": -0.079}, "isotropic_a_MHz": {"DD-PBE0": -13.4, "r²SCAN": -12.4}, "core's_part_of_a_in_HSE06_MHz": 4.98, "axial_b_MHz": {"HSE06": -2.96, "DD-PBE0": -2.12, "r²SCAN": -1.93, "PBEsol": -1.07}, "principal_values_in_HSE06_MHz": [-22.8, -15.4, -12.3], "axis_of_b_in_HSE06": "0.69 0.19 0.69"}, {"nucleus": "²⁹Si", "count": 4, "place_Å": "2.17 0.00 -2.17", "from_the_nearest_atom_with_the_most_spin_Å": 3.07, "neighbours": "4 C at 1.89 to 1.90 Å", "spin_on_each_atom": {"HSE06": 0.007, "DD-PBE0": 0.009, "r²SCAN": 0.011, "PBEsol": 0.013}, "spin_in_its_sphere_in_HSE06": {"s": 0.004, "p": 0.006, "d": -0.003}, "isotropic_a_MHz": {"r²SCAN": -12.7}, "axial_b_MHz": {"HSE06": -0.82, "DD-PBE0": -0.85, "r²SCAN": -0.84, "PBEsol": -0.88}, "principal_values_in_HSE06_MHz": [-13.3, -11.0, -10.7], "axis_of_b_in_HSE06": "0.69 0.22 -0.69"}, {"nucleus": "²⁹Si", "count": 8, "place_Å": "-2.18 -2.21 -0.01", "from_the_nearest_atom_with_the_most_spin_Å": 3.1, "neighbours": "4 C at 1.86 to 1.89 Å", "spin_on_each_atom": {"HSE06": 0.016, "DD-PBE0": 0.017, "r²SCAN": 0.019, "PBEsol": 0.021}, "spin_in_its_sphere_in_HSE06": {"s": 0.003, "p": 0.005, "d": 0.001}, "isotropic_a_MHz": {"DD-PBE0": -9.21, "r²SCAN": -9.7}, "axial_b_MHz": {"HSE06": -0.71, "DD-PBE0": -0.71, "r²SCAN": -0.7, "PBEsol": -0.72}, "principal_values_in_HSE06_MHz": [-11.0, -9.15, -8.67], "axis_of_b_in_HSE06": "0.74 0.59 0.33"}, {"nucleus": "¹³C", "count": 8, "place_Å": "1.09 3.28 3.28", "from_the_nearest_atom_with_the_most_spin_Å": 4.77, "neighbours": "4 Si at 1.88 to 1.89 Å", "spin_on_each_atom": {"HSE06": -0.002, "DD-PBE0": 0.001, "r²SCAN": 0.001, "PBEsol": 0.003}, "spin_in_its_sphere_in_HSE06": {"s": 0.001, "p": -0.002}, "isotropic_a_MHz": {"DD-PBE0": 2.13, "r²SCAN": 2.58}, "core's_part_of_a_in_HSE06_MHz": 0.16, "axial_b_MHz": {"HSE06": 0.08, "DD-PBE0": 0.15, "r²SCAN": 0.15, "PBEsol": 0.18}, "principal_values_in_HSE06_MHz": [1.79, 1.57, 1.52], "axis_of_b_in_HSE06": "0.15 0.45 0.88"}, {"nucleus": "¹³C", "count": 4, "place_Å": "3.26 -1.09 -3.26", "from_the_nearest_atom_with_the_most_spin_Å": 4.74, "neighbours": "4 Si at 1.89 to 1.90 Å", "spin_on_each_atom": {"HSE06": -0.014, "DD-PBE0": -0.011, "r²SCAN": -0.011, "PBEsol": -0.005}, "spin_in_its_sphere_in_HSE06": {"s": -0.001, "p": -0.008}, "isotropic_a_MHz": {"HSE06": -1.0, "DD-PBE0": -0.51, "r²SCAN": -0.57}, "core's_part_of_a_in_HSE06_MHz": 0.57, "axial_b_MHz": {"HSE06": -0.33, "DD-PBE0": -0.23, "r²SCAN": -0.23, "PBEsol": -0.1}, "principal_values_in_HSE06_MHz": [-1.66, -0.69, -0.66], "axis_of_b_in_HSE06": "-0.66 0.35 0.66"}, {"nucleus": "²⁹Si", "count": 2, "place_Å": "0.00 -4.37 0.00", "from_the_nearest_atom_with_the_most_spin_Å": 4.37, "neighbours": "4 C at 1.88 to 1.89 Å", "spin_on_each_atom": {"HSE06": 0.001, "DD-PBE0": 0.001, "r²SCAN": 0.001, "PBEsol": 0.003}, "isotropic_a_MHz": {"DD-PBE0": -0.7, "r²SCAN": -0.76}, "axial_b_MHz": {"HSE06": -0.21, "DD-PBE0": -0.2, "r²SCAN": -0.19, "PBEsol": -0.17}, "principal_values_in_HSE06_MHz": [-1.09, -0.48, -0.46], "axis_of_b_in_HSE06": "0.00 1.00 0.00"}, {"nucleus": "¹³C", "count": 4, "place_Å": "-1.09 -3.29 -1.09", "from_the_nearest_atom_with_the_most_spin_Å": 3.64, "neighbours": "4 Si at 1.88 to 1.89 Å", "spin_on_each_atom": {"HSE06": 0.001, "DD-PBE0": 0.001, "r²SCAN": 0.001, "PBEsol": 0.002}, "spin_in_its_sphere_in_HSE06": {"p": -0.001}, "isotropic_a_MHz": {"DD-PBE0": 0.14, "r²SCAN": 0.17}, "core's_part_of_a_in_HSE06_MHz": 0.04, "axial_b_MHz": {"HSE06": 0.47, "PBEsol": 0.42}, "principal_values_in_HSE06_MHz": [1.07, -0.52, -0.16], "axis_of_b_in_HSE06": "0.26 0.93 0.26"}], "agreement_between_methods": {"about": "Each is against HSE06. The overlap is 1 − Σ|s − s′|/Σ(|s| + |s′|) over all atoms, and is 1 where their spins are the same. The counts and the mean are over the shells above that have a principal value of 5 MHz or more in HSE06, and the mean is of the changes' sizes, in the principal value whose axis lies nearest to that of HSE06's largest.", "DD-PBE0": {"overlap_of_the_atoms'_spins": 0.94, "shells_with_the_same_sign_of_a": "4 of 4", "same_strongest_shell": true, "mean_change_in_the_largest_principal_value_percent": 8}, "r²SCAN": {"overlap_of_the_atoms'_spins": 0.91, "shells_with_the_same_sign_of_a": "4 of 4", "same_strongest_shell": true, "mean_change_in_the_largest_principal_value_percent": 21}, "PBEsol": {"overlap_of_the_atoms'_spins": 0.79, "shells_with_the_same_sign_of_a": "4 of 4", "same_strongest_shell": true, "mean_change_in_the_largest_principal_value_percent": 16}}, "host_crystal": {"space_group": "F-43m", "primitive_cell_Å": ["2.1783 -2.1783 0.0000", "-2.1783 0.0000 -2.1783", "2.1783 2.1783 0.0000"], "supercell_matrix": [[-3, 0, 3], [-3, 0, -3], [-3, -6, -3]], "nearest_image_Å": 13.1}, "run_times": ["a rough start in PBEsol or PBEsol+U, an HSE06 relaxation, and the couplings in HSE06 and then in the three other methods, in VASP (216 atoms): 6,133 s on 16 vCPUs (Intel Xeon)."]}